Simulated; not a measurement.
{"material": "amorphous Ta₀.₇Mg₀.₃O₂.₀₅ on GaN", "family": "amorphous insulators on GaN and silicon carbide", "design": {"channel": "GaN", "host": "Ta", "guest": "Mg", "share": 0.3, "nitrogen": 0}, "what": "one periodic stack of amorphous Ta₀.₇Mg₀.₃O₂.₀₅ and GaN(0001), with two interfaces", "formula": "Ga120Mg11Ta26H18N120O85", "method": "Quenched from the melt with the learned potential PET-MAD, and partly relaxed in r²SCAN with the channel's inner planes held. The barriers use this stack's line-up, HSE06 edges for the channel, and dielectric-dependent PBE0 edges for the vibrating glass. The channel is two mirrored halves, whose backs are capped with hydrogen and face each other across a gap.", "check_against_measurements": {"summary": "Barriers for holes were compared with 18 photoemission values from three groups, mostly of simple oxides on GaN. A change of insulator within one group's values was 0.63 eV off, against 1.03 eV for predicting no change, but among the metal oxides alone it was hardly better than predicting no change. Barriers for electrons failed the same check (1.6 eV off, no better than no change), and oxynitrides, the interface's own dipole and the other properties are unchecked.", "properties": {"barrier for holes": {"bar": "missed, with an error in a change of 0.63 eV, where 0.5 was allowed and predicting no change gives 1.03", "least_change_taken_as_resolved": "0.65 eV"}}, "failed": {"barrier for electrons": "an error in a change of 1.63 eV, against a bar of 0.50 and 1.60 for predicting no change"}}, "known_limit": "Against 12 measured cases on GaN and SiC, ten of this method's conduction edges were within about 0.8 eV, as often high as low. MgO's was about 3 eV too low, and that of an oxide of Al and Ti 1.5 eV too high. So a change in the barrier for electrons between insulators was no better than predicting none.", "caveats": ["By our own rule, a cell is partly crystallised if its cations' strongest Bragg peak is over half a perfect crystal's. Glassy ones have 0.15 to 0.4 of it, and some lie between.", "The hybrid's gaps of these glasses can miss those of real films by about 2 eV either way. Silica's is 9.9 eV against a measured 8.9 (Afanas'ev and Stesmans, 2000), and MgO's barriers on GaN are 2.3 eV for holes and 0.1 for electrons, against a measured 1.2 and 2.8 (Supardan and colleagues, 2019)."], "against_photoemission": "This very pair wasn't compared. In the check's Ta₂O₅ on GaN, the insulator's conduction edge over the channel's valence edge is 0.78 eV above one group's measured value, and the barrier for holes is 0.44 eV above one group's measured value. This design may miss by another amount.", "quench_ps": 13.8, "partly_crystallised": false, "strongest_bragg_peak_of_the_cations": 0.284, "barriers_ev": {"electrons": 1.371, "holes": 1.444}, "r2scan_gap_at_one_k_point_ev": 2.409, "largest_force_left_ev_angstrom": 0.085, "structure_from_learned_potential": {"lattice_angstrom": [[9.567, 5.524, 0.0], [-9.567, 5.524, 0.0], [0.0, 0.0, 46.877]], "sites_fractional": [["Ga", 0.9982, 0.5008, 0.5966], ["Ga", 0.1616, 0.8377, 0.5988], ["Ga", 0.9906, 0.9934, 0.5969], ["Ga", 0.1598, 0.3282, 0.5984], ["Ga", 0.3258, 0.6654, 0.5984], ["Ga", 0.3289, 0.16, 0.6026], ["Ga", 0.4977, 0.4989, 0.5914], ["Ga", 0.6601, 0.835, 0.5999], ["Ga", 0.5009, 0.0036, 0.6007], ["Ga", 0.6659, 0.3337, 0.5975], ["Ga", 0.8324, 0.6643, 0.5988], ["Ga", 0.8308, 0.1641, 0.5988], ["N", 0.1646, 0.6719, 0.5844], ["N", 0.3335, 0.0009, 0.586], ["N", 0.1655, 0.1633, 0.5865], ["N", 0.3282, 0.4966, 0.5848], ["N", 0.4931, 0.833, 0.5857], ["N", 0.4923, 0.3283, 0.5854], ["N", 0.6637, 0.6678, 0.5851], ["N", 0.8253, 0.9963, 0.5836], ["N", 0.6659, 0.1669, 0.5847], ["N", 0.83, 0.4979, 0.5839], ["N", 0.9957, 0.8315, 0.5834], ["N", 0.9971, 0.3318, 0.5842], ["Ga", 0.1666, 0.6683, 0.5431], ["Ga", 0.3337, 0.0001, 0.5441], ["Ga", 0.1674, 0.166, 0.544], ["Ga", 0.3311, 0.4996, 0.5424], ["Ga", 0.4995, 0.8341, 0.5439], ["Ga", 0.4985, 0.3303, 0.5428], ["Ga", 0.6687, 0.6693, 0.5428], ["Ga", 0.8321, 0.9997, 0.5429], ["Ga", 0.6668, 0.1659, 0.5434], ["Ga", 0.833, 0.5, 0.5428], ["Ga", 1.0, 0.8331, 0.5427], ["Ga", 0.9989, 0.3325, 0.543], ["N", 0.0, 0.5, 0.5295], ["N", 0.1667, 0.8333, 0.5295], ["N", 0.0, 0.0, 0.5295], ["N", 0.1667, 0.3333, 0.5295], ["N", 0.3333, 0.6667, 0.5295], ["N", 0.3333, 0.1667, 0.5295], ["N", 0.5, 0.5, 0.5295], ["N", 0.6667, 0.8333, 0.5295], ["N", 0.5, 0.0, 0.5295], ["N", 0.6667, 0.3333, 0.5295], ["N", 0.8333, 0.6667, 0.5295], ["N", 0.8333, 0.1667, 0.5295], ["Ga", 0.0, 0.5, 0.4877], ["Ga", 0.1667, 0.8333, 0.4877], ["Ga", 0.0, 0.0, 0.4877], ["Ga", 0.1667, 0.3333, 0.4877], ["Ga", 0.3333, 0.6667, 0.4877], ["Ga", 0.3333, 0.1667, 0.4877], ["Ga", 0.5, 0.5, 0.4877], ["Ga", 0.6667, 0.8333, 0.4877], ["Ga", 0.5, 0.0, 0.4877], ["Ga", 0.6667, 0.3333, 0.4877], ["Ga", 0.8333, 0.6667, 0.4877], ["Ga", 0.8333, 0.1667, 0.4877], ["N", 0.1667, 0.6667, 0.4741], ["N", 0.3333, 1.0, 0.4741], ["N", 0.1667, 0.1667, 0.4741], ["N", 0.3333, 0.5, 0.4741], ["N", 0.5, 0.8333, 0.4741], ["N", 0.5, 0.3333, 0.4741], ["N", 0.6667, 0.6667, 0.4741], ["N", 0.8333, 1.0, 0.4741], ["N", 0.6667, 0.1667, 0.4741], ["N", 0.8333, 0.5, 0.4741], ["N", 0.0, 0.8333, 0.4741], ["N", 1.0, 0.3333, 0.4741], ["Ga", 0.1667, 0.6667, 0.4323], ["Ga", 0.3333, 1.0, 0.4323], ["Ga", 0.1667, 0.1667, 0.4323], ["Ga", 0.3333, 0.5, 0.4323], ["Ga", 0.5, 0.8333, 0.4323], ["Ga", 0.5, 0.3333, 0.4323], ["Ga", 0.6667, 0.6667, 0.4323], ["Ga", 0.8333, 1.0, 0.4323], ["Ga", 0.6667, 0.1667, 0.4323], ["Ga", 0.8333, 0.5, 0.4323], ["Ga", 0.0, 0.8333, 0.4323], ["Ga", 1.0, 0.3333, 0.4323], ["N", 0.0, 0.5, 0.4187], ["N", 0.1667, 0.8333, 0.4187], ["N", 0.0, 0.0, 0.4187], ["N", 0.1667, 0.3333, 0.4187], ["N", 0.3333, 0.6667, 0.4187], ["N", 0.3333, 0.1667, 0.4187], ["N", 0.5, 0.5, 0.4187], ["N", 0.6667, 0.8333, 0.4187], ["N", 0.5, 0.0, 0.4187], ["N", 0.6667, 0.3333, 0.4187], ["N", 0.8333, 0.6667, 0.4187], ["N", 0.8333, 0.1667, 0.4187], ["Ga", 0.0, 0.5, 0.3769], ["Ga", 0.1667, 0.8333, 0.3769], ["Ga", 0.0, 0.0, 0.3769], ["Ga", 0.1667, 0.3333, 0.3769], ["Ga", 0.3333, 0.6667, 0.3769], ["Ga", 0.3333, 0.1667, 0.3769], ["Ga", 0.5, 0.5, 0.3769], ["Ga", 0.6667, 0.8333, 0.3769], ["Ga", 0.5, 0.0, 0.3769], ["Ga", 0.6667, 0.3333, 0.3769], ["Ga", 0.8333, 0.6667, 0.3769], ["Ga", 0.8333, 0.1667, 0.3769], ["N", 0.1667, 0.6667, 0.3633], ["N", 0.3333, 1.0, 0.3633], ["N", 0.1667, 0.1667, 0.3633], ["N", 0.3333, 0.5, 0.3633], ["N", 0.5, 0.8333, 0.3633], ["N", 0.5, 0.3333, 0.3633], ["N", 0.6667, 0.6667, 0.3633], ["N", 0.8333, 1.0, 0.3633], ["N", 0.6667, 0.1667, 0.3633], ["N", 0.8333, 0.5, 0.3633], ["N", 0.0, 0.8333, 0.3633], ["N", 1.0, 0.3333, 0.3633], ["H", 0.3333, 1.0, 0.3415], ["H", 0.1667, 0.1667, 0.3415], ["H", 0.3333, 0.5, 0.3415], ["H", 0.5, 0.8333, 0.3415], ["H", 0.6667, 0.6667, 0.3415], ["H", 0.6667, 0.1667, 0.3415], ["H", 0.8333, 0.5, 0.3415], ["H", 0.0, 0.8333, 0.3415], ["H", 1.0, 0.3333, 0.3415], ["Ga", 0.9998, 0.4999, 0.0001], ["Ga", 0.165, 0.8329, 0.0009], ["Ga", 0.0016, 0.9974, 0.0004], ["Ga", 0.1709, 0.3318, 0.0015], ["Ga", 0.3317, 0.6697, 0.9992], ["Ga", 0.3358, 0.165, 0.0011], ["Ga", 0.502, 0.4999, 0.0006], ["Ga", 0.6676, 0.8351, 0.0003], ["Ga", 0.5031, 0.9984, 0.9994], ["Ga", 0.6678, 0.3315, 0.9989], ["Ga", 0.8354, 0.6657, 0.0014], ["Ga", 0.8326, 0.1642, 0.9994], ["N", 0.1642, 0.6654, 0.0142], ["N", 0.3351, 0.9972, 0.0132], ["N", 0.1681, 0.1629, 0.0146], ["N", 0.3356, 0.5039, 0.013], ["N", 0.4988, 0.8317, 0.0137], ["N", 0.5024, 0.3333, 0.0142], ["N", 0.6673, 0.6677, 0.0133], ["N", 0.8363, 0.0006, 0.0138], ["N", 0.6681, 0.1659, 0.0137], ["N", 0.8334, 0.4975, 0.0139], ["N", 0.9999, 0.8326, 0.0148], ["N", 0.0016, 0.3329, 0.0126], ["Ga", 0.1663, 0.6664, 0.0554], ["Ga", 0.3339, 0.9995, 0.0552], ["Ga", 0.1668, 0.1656, 0.0558], ["Ga", 0.334, 0.5013, 0.0551], ["Ga", 0.4996, 0.8332, 0.0552], ["Ga", 0.5009, 0.3334, 0.0554], ["Ga", 0.6667, 0.6671, 0.0552], ["Ga", 0.834, 0.0004, 0.0553], ["Ga", 0.6669, 0.1668, 0.0551], ["Ga", 0.8332, 0.4992, 0.0554], ["Ga", 0.0002, 0.8335, 0.0559], ["Ga", 0.9998, 0.3332, 0.055], ["N", 0.0, 0.5, 0.0691], ["N", 0.1667, 0.8333, 0.0691], ["N", 0.0, 0.0, 0.0691], ["N", 0.1667, 0.3333, 0.0691], ["N", 0.3333, 0.6667, 0.0691], ["N", 0.3333, 0.1667, 0.0691], ["N", 0.5, 0.5, 0.0691], ["N", 0.6667, 0.8333, 0.0691], ["N", 0.5, 0.0, 0.0691], ["N", 0.6667, 0.3333, 0.0691], ["N", 0.8333, 0.6667, 0.0691], ["N", 0.8333, 0.1667, 0.0691], ["Ga", 0.0, 0.5, 0.1108], ["Ga", 0.1667, 0.8333, 0.1108], ["Ga", 0.0, 0.0, 0.1108], ["Ga", 0.1667, 0.3333, 0.1108], ["Ga", 0.3333, 0.6667, 0.1108], ["Ga", 0.3333, 0.1667, 0.1108], ["Ga", 0.5, 0.5, 0.1108], ["Ga", 0.6667, 0.8333, 0.1108], ["Ga", 0.5, 0.0, 0.1108], ["Ga", 0.6667, 0.3333, 0.1108], ["Ga", 0.8333, 0.6667, 0.1108], ["Ga", 0.8333, 0.1667, 0.1108], ["N", 0.1667, 0.6667, 0.1245], ["N", 0.3333, 1.0, 0.1245], ["N", 0.1667, 0.1667, 0.1245], ["N", 0.3333, 0.5, 0.1245], ["N", 0.5, 0.8333, 0.1245], ["N", 0.5, 0.3333, 0.1245], ["N", 0.6667, 0.6667, 0.1245], ["N", 0.8333, 1.0, 0.1245], ["N", 0.6667, 0.1667, 0.1245], ["N", 0.8333, 0.5, 0.1245], ["N", 0.0, 0.8333, 0.1245], ["N", 1.0, 0.3333, 0.1245], ["Ga", 0.1667, 0.6667, 0.1662], ["Ga", 0.3333, 1.0, 0.1662], ["Ga", 0.1667, 0.1667, 0.1662], ["Ga", 0.3333, 0.5, 0.1662], ["Ga", 0.5, 0.8333, 0.1662], ["Ga", 0.5, 0.3333, 0.1662], ["Ga", 0.6667, 0.6667, 0.1662], ["Ga", 0.8333, 1.0, 0.1662], ["Ga", 0.6667, 0.1667, 0.1662], ["Ga", 0.8333, 0.5, 0.1662], ["Ga", 0.0, 0.8333, 0.1662], ["Ga", 1.0, 0.3333, 0.1662], ["N", 0.0, 0.5, 0.1799], ["N", 0.1667, 0.8333, 0.1799], ["N", 0.0, 0.0, 0.1799], ["N", 0.1667, 0.3333, 0.1799], ["N", 0.3333, 0.6667, 0.1799], ["N", 0.3333, 0.1667, 0.1799], ["N", 0.5, 0.5, 0.1799], ["N", 0.6667, 0.8333, 0.1799], ["N", 0.5, 0.0, 0.1799], ["N", 0.6667, 0.3333, 0.1799], ["N", 0.8333, 0.6667, 0.1799], ["N", 0.8333, 0.1667, 0.1799], ["Ga", 0.0, 0.5, 0.2216], ["Ga", 0.1667, 0.8333, 0.2216], ["Ga", 0.0, 0.0, 0.2216], ["Ga", 0.1667, 0.3333, 0.2216], ["Ga", 0.3333, 0.6667, 0.2216], ["Ga", 0.3333, 0.1667, 0.2216], ["Ga", 0.5, 0.5, 0.2216], ["Ga", 0.6667, 0.8333, 0.2216], ["Ga", 0.5, 0.0, 0.2216], ["Ga", 0.6667, 0.3333, 0.2216], ["Ga", 0.8333, 0.6667, 0.2216], ["Ga", 0.8333, 0.1667, 0.2216], ["N", 0.1667, 0.6667, 0.2353], ["N", 0.3333, 1.0, 0.2353], ["N", 0.1667, 0.1667, 0.2353], ["N", 0.3333, 0.5, 0.2353], ["N", 0.5, 0.8333, 0.2353], ["N", 0.5, 0.3333, 0.2353], ["N", 0.6667, 0.6667, 0.2353], ["N", 0.8333, 1.0, 0.2353], ["N", 0.6667, 0.1667, 0.2353], ["N", 0.8333, 0.5, 0.2353], ["N", 0.0, 0.8333, 0.2353], ["N", 1.0, 0.3333, 0.2353], ["H", 0.3333, 1.0, 0.257], ["H", 0.1667, 0.1667, 0.257], ["H", 0.3333, 0.5, 0.257], ["H", 0.5, 0.8333, 0.257], ["H", 0.6667, 0.6667, 0.257], ["H", 0.6667, 0.1667, 0.257], ["H", 0.8333, 0.5, 0.257], ["H", 0.0, 0.8333, 0.257], ["H", 1.0, 0.3333, 0.257], ["O", 0.7895, 0.496, 0.6925], ["O", 0.486, 0.5119, 0.7236], ["O", 0.5025, 0.4794, 0.961], ["O", 0.382, 0.0393, 0.6886], ["O", 0.8404, 0.6662, 0.9623], ["O", 0.2737, 0.3749, 0.8089], ["Mg", 0.6609, 0.9971, 0.6621], ["O", 0.0023, 0.9833, 0.9606], ["O", 0.0197, 0.3366, 0.9198], ["O", 0.6637, 0.8703, 0.9623], ["Mg", 0.8509, 0.9493, 0.8219], ["O", 0.0286, 0.7167, 0.9159], ["Ta", 0.566, 0.9571, 0.7718], ["O", 0.0022, 0.1039, 0.7983], ["O", 0.6882, 0.3073, 0.8498], ["Ta", 0.1949, 0.9756, 0.6718], ["Mg", 0.468, 0.6853, 0.6624], ["O", 0.5291, 0.038, 0.6397], ["Mg", 0.8339, 0.3323, 0.9357], ["Ta", 0.1743, 0.4363, 0.8981], ["Ta", 0.1441, 0.668, 0.9393], ["O", 0.3399, 0.1358, 0.6426], ["O", 0.2518, 0.1436, 0.8555], ["O", 0.6911, 0.2067, 0.6852], ["O", 0.6904, 0.8229, 0.8502], ["O", 0.8356, 0.145, 0.6374], ["O", 0.1398, 0.3088, 0.8677], ["O", 0.7388, 0.5503, 0.8231], ["O", 0.839, 0.4342, 0.7951], ["Ta", 0.5884, 0.6363, 0.7555], ["O", 0.0493, 0.677, 0.8004], ["O", 0.3563, 0.0061, 0.9139], ["O", 0.6024, 0.614, 0.6676], ["O", 0.0035, 0.5114, 0.9589], ["O", 0.6097, 0.8135, 0.752], ["O", 0.2974, 0.6902, 0.9611], ["Ta", 0.6824, 0.998, 0.9344], ["Ta", 0.6567, 0.298, 0.8107], ["Ta", 0.7593, 0.4924, 0.8695], ["O", 0.1251, 0.1026, 0.6778], ["O", 0.8596, 0.0423, 0.9147], ["O", 0.1554, 0.9402, 0.7185], ["Mg", 0.9902, 0.6636, 0.659], ["O", 0.527, 0.0179, 0.96], ["Ta", 0.1113, 0.1203, 0.8781], ["O", 0.1338, 0.8184, 0.9616], ["O", 0.7443, 0.9839, 0.7926], ["O", 0.8228, 0.9899, 0.6823], ["Ta", 0.0911, 0.3009, 0.7963], ["Ta", 0.8614, 0.6414, 0.7893], ["O", 0.292, 0.5265, 0.6852], ["Mg", 0.0726, 0.5828, 0.7531], ["O", 0.5707, 0.6474, 0.7995], ["Ta", 0.1424, 0.4767, 0.66], ["O", 0.4809, 0.8375, 0.6884], ["O", 0.3039, 0.6207, 0.6365], ["Mg", 0.6817, 0.5028, 0.9403], ["O", 0.9916, 0.2962, 0.6832], ["Mg", 0.7997, 0.8028, 0.6559], ["O", 0.4307, 0.5718, 0.8422], ["O", 0.0227, 0.2557, 0.7574], ["Ta", 0.5323, 0.1938, 0.6632], ["Ta", 0.626, 0.6334, 0.8392], ["O", 0.978, 0.3266, 0.8224], ["Ta", 0.4908, 0.1417, 0.9329], ["Ta", 0.9651, 0.8249, 0.723], ["Ta", 0.3507, 0.3307, 0.9393], ["O", 0.4858, 0.3086, 0.9175], ["Ta", 0.8695, 0.3753, 0.699], ["O", 0.0078, 0.9365, 0.9004], ["O", 0.662, 0.1541, 0.917], ["O", 0.9439, 0.5356, 0.8553], ["O", 0.1315, 0.3194, 0.638], ["O", 0.3612, 0.1758, 0.9617], ["O", 0.2489, 0.6798, 0.7301], ["O", 0.5965, 0.1172, 0.7948], ["O", 0.9308, 0.021, 0.8596], ["O", 0.9116, 0.4069, 0.7359], ["O", 0.8406, 0.668, 0.6364], ["Mg", 0.0131, 0.1639, 0.9418], ["O", 0.9566, 0.984, 0.6349], ["O", 0.2226, 0.6023, 0.8345], ["O", 0.1899, 0.6127, 0.903], ["O", 0.5138, 0.3277, 0.6873], ["O", 0.3395, 0.4706, 0.9151], ["O", 0.435, 0.7954, 0.7955], ["O", 0.4422, 0.9508, 0.7439], ["O", 0.779, 0.7517, 0.9203], ["O", 0.3852, 0.5567, 0.765], ["O", 0.1426, 0.8675, 0.6371], ["O", 0.8671, 0.8009, 0.8006], ["Ta", 0.6265, 0.5197, 0.6965], ["O", 0.1499, 0.5069, 0.7852], ["Ta", 0.3606, 0.6033, 0.8051], ["O", 0.9222, 0.9543, 0.7403], ["Ta", 0.9716, 0.1237, 0.6623], ["O", 0.6254, 0.8682, 0.903], ["O", 0.5628, 0.4585, 0.862], ["O", 0.8379, 0.1628, 0.9597], ["O", 0.1925, 0.3059, 0.9636], ["O", 0.7748, 0.4585, 0.9071], ["Ta", 0.0389, 0.5282, 0.8226], ["Mg", 0.3839, 0.3251, 0.8378], ["Mg", 0.3156, 0.5424, 0.7256], ["O", 0.6358, 0.3269, 0.6358], ["O", 0.6797, 0.3371, 0.9599], ["O", 0.5003, 0.3086, 0.8078], ["O", 0.9605, 0.8102, 0.6826], ["O", 0.7305, 0.0852, 0.7455], ["O", 0.1937, 0.7941, 0.6826], ["Ta", 0.7938, 0.8726, 0.8888], ["O", 0.694, 0.5492, 0.7671], ["O", 0.786, 0.684, 0.8695], ["O", 0.9675, 0.6944, 0.7497], ["O", 0.6389, 0.8292, 0.6386], ["Ta", 0.344, 0.8493, 0.7085], ["Ta", 0.8729, 0.0664, 0.7612], ["Ta", 0.9644, 0.8207, 0.9365], ["O", 0.0376, 0.5355, 0.6857], ["O", 0.1815, 0.1976, 0.9153], ["O", 0.7404, 0.6896, 0.7219], ["O", 0.0225, 0.5206, 0.635]]}, "structure_after_r2scan": {"lattice_angstrom": [[9.567, 5.524, 0.0], [-9.567, 5.524, 0.0], [0.0, 0.0, 46.877]], "sites_fractional": [["Ga", 0.9997, 0.5012, 0.5967], ["Ga", 0.1633, 0.8385, 0.5978], ["Ga", 0.9923, 0.9938, 0.5971], ["Ga", 0.1613, 0.3288, 0.5987], ["Ga", 0.3273, 0.6659, 0.5985], ["Ga", 0.3302, 0.1605, 0.602], ["Ga", 0.4986, 0.4993, 0.5919], ["Ga", 0.6612, 0.8355, 0.6002], ["Ga", 0.5025, 0.0047, 0.6008], ["Ga", 0.667, 0.3341, 0.5975], ["Ga", 0.8339, 0.6651, 0.5992], ["Ga", 0.8327, 0.1645, 0.5992], ["N", 0.1661, 0.672, 0.5843], ["N", 0.3358, 0.002, 0.5856], ["N", 0.1665, 0.164, 0.5864], ["N", 0.329, 0.497, 0.5849], ["N", 0.4944, 0.8339, 0.5859], ["N", 0.4936, 0.3289, 0.5853], ["N", 0.6649, 0.6682, 0.5853], ["N", 0.8269, 0.9969, 0.5839], ["N", 0.6678, 0.1675, 0.5849], ["N", 0.8317, 0.4989, 0.5842], ["N", 0.9962, 0.832, 0.5832], ["N", 0.9987, 0.3323, 0.5845], ["Ga", 0.1668, 0.6682, 0.5431], ["Ga", 0.3344, 0.0004, 0.5439], ["Ga", 0.1673, 0.1661, 0.544], ["Ga", 0.3311, 0.4996, 0.5426], ["Ga", 0.4996, 0.8344, 0.544], ["Ga", 0.4986, 0.3305, 0.5429], ["Ga", 0.6689, 0.6694, 0.5431], ["Ga", 0.8322, 0.9997, 0.5431], ["Ga", 0.6671, 0.166, 0.5436], ["Ga", 0.8333, 0.5002, 0.543], ["Ga", 0.9996, 0.8331, 0.5427], ["Ga", 0.999, 0.3325, 0.5432], ["N", 0.0, 0.5, 0.5295], ["N", 0.1667, 0.8333, 0.5295], ["N", 0.0, 0.0, 0.5295], ["N", 0.1667, 0.3333, 0.5295], ["N", 0.3333, 0.6667, 0.5295], ["N", 0.3333, 0.1667, 0.5295], ["N", 0.5, 0.5, 0.5295], ["N", 0.6667, 0.8333, 0.5295], ["N", 0.5, 0.0, 0.5295], ["N", 0.6667, 0.3333, 0.5295], ["N", 0.8333, 0.6667, 0.5295], ["N", 0.8333, 0.1667, 0.5295], ["Ga", 0.0, 0.5, 0.4877], ["Ga", 0.1667, 0.8333, 0.4877], ["Ga", 0.0, 0.0, 0.4877], ["Ga", 0.1667, 0.3333, 0.4877], ["Ga", 0.3333, 0.6667, 0.4877], ["Ga", 0.3333, 0.1667, 0.4877], ["Ga", 0.5, 0.5, 0.4877], ["Ga", 0.6667, 0.8333, 0.4877], ["Ga", 0.5, 0.0, 0.4877], ["Ga", 0.6667, 0.3333, 0.4877], ["Ga", 0.8333, 0.6667, 0.4877], ["Ga", 0.8333, 0.1667, 0.4877], ["N", 0.1667, 0.6667, 0.4741], ["N", 0.3333, 1.0, 0.4741], ["N", 0.1667, 0.1667, 0.4741], ["N", 0.3333, 0.5, 0.4741], ["N", 0.5, 0.8333, 0.4741], ["N", 0.5, 0.3333, 0.4741], ["N", 0.6667, 0.6667, 0.4741], ["N", 0.8333, 1.0, 0.4741], ["N", 0.6667, 0.1667, 0.4741], ["N", 0.8333, 0.5, 0.4741], ["N", 0.0, 0.8333, 0.4741], ["N", 1.0, 0.3333, 0.4741], ["Ga", 0.1667, 0.6667, 0.4323], ["Ga", 0.3333, 1.0, 0.4323], ["Ga", 0.1667, 0.1667, 0.4323], ["Ga", 0.3333, 0.5, 0.4323], ["Ga", 0.5, 0.8333, 0.4323], ["Ga", 0.5, 0.3333, 0.4323], ["Ga", 0.6667, 0.6667, 0.4323], ["Ga", 0.8333, 1.0, 0.4323], ["Ga", 0.6667, 0.1667, 0.4323], ["Ga", 0.8333, 0.5, 0.4323], ["Ga", 0.0, 0.8333, 0.4323], ["Ga", 1.0, 0.3333, 0.4323], ["N", 0.0, 0.5, 0.4187], ["N", 0.1667, 0.8333, 0.4187], ["N", 0.0, 0.0, 0.4187], ["N", 0.1667, 0.3333, 0.4187], ["N", 0.3333, 0.6667, 0.4187], ["N", 0.3333, 0.1667, 0.4187], ["N", 0.5, 0.5, 0.4187], ["N", 0.6667, 0.8333, 0.4187], ["N", 0.5, 0.0, 0.4187], ["N", 0.6667, 0.3333, 0.4187], ["N", 0.8333, 0.6667, 0.4187], ["N", 0.8333, 0.1667, 0.4187], ["Ga", 0.0, 0.5, 0.3769], ["Ga", 0.1667, 0.8333, 0.3769], ["Ga", 0.0, 0.0, 0.3769], ["Ga", 0.1667, 0.3333, 0.3769], ["Ga", 0.3333, 0.6667, 0.3769], ["Ga", 0.3333, 0.1667, 0.3769], ["Ga", 0.5, 0.5, 0.3769], ["Ga", 0.6667, 0.8333, 0.3769], ["Ga", 0.5, 0.0, 0.3769], ["Ga", 0.6667, 0.3333, 0.3769], ["Ga", 0.8333, 0.6667, 0.3769], ["Ga", 0.8333, 0.1667, 0.3769], ["N", 0.1667, 0.6667, 0.3633], ["N", 0.3333, 1.0, 0.3633], ["N", 0.1667, 0.1667, 0.3633], ["N", 0.3333, 0.5, 0.3633], ["N", 0.5, 0.8333, 0.3633], ["N", 0.5, 0.3333, 0.3633], ["N", 0.6667, 0.6667, 0.3633], ["N", 0.8333, 1.0, 0.3633], ["N", 0.6667, 0.1667, 0.3633], ["N", 0.8333, 0.5, 0.3633], ["N", 0.0, 0.8333, 0.3633], ["N", 1.0, 0.3333, 0.3633], ["H", 0.3333, 1.0, 0.3415], ["H", 0.1667, 0.1667, 0.3415], ["H", 0.3333, 0.5, 0.3415], ["H", 0.5, 0.8333, 0.3415], ["H", 0.6667, 0.6667, 0.3415], ["H", 0.6667, 0.1667, 0.3415], ["H", 0.8333, 0.5, 0.3415], ["H", 0.0, 0.8333, 0.3415], ["H", 1.0, 0.3333, 0.3415], ["Ga", 0.0016, 0.5015, 1.0], ["Ga", 0.1669, 0.8342, 0.001], ["Ga", 0.0034, 0.9989, 0.0004], ["Ga", 0.173, 0.3334, 0.0015], ["Ga", 0.3335, 0.6714, 0.9994], ["Ga", 0.3376, 0.1665, 0.001], ["Ga", 0.5036, 0.5013, 0.0006], ["Ga", 0.6693, 0.8371, 0.0002], ["Ga", 0.505, 0.0002, 0.9994], ["Ga", 0.6696, 0.333, 0.999], ["Ga", 0.8371, 0.6673, 0.0014], ["Ga", 0.835, 0.1661, 0.9992], ["N", 0.1658, 0.6667, 0.0142], ["N", 0.337, 0.9989, 0.0132], ["N", 0.1701, 0.1644, 0.0145], ["N", 0.3375, 0.5054, 0.0131], ["N", 0.5008, 0.8336, 0.0137], ["N", 0.504, 0.3347, 0.0141], ["N", 0.6691, 0.6695, 0.0132], ["N", 0.8383, 0.0024, 0.0138], ["N", 0.6702, 0.1673, 0.0136], ["N", 0.8355, 0.4991, 0.0139], ["N", 0.0017, 0.834, 0.0148], ["N", 0.0038, 0.3347, 0.0126], ["Ga", 0.1663, 0.6664, 0.0555], ["Ga", 0.3342, 0.9998, 0.0552], ["Ga", 0.1669, 0.1657, 0.0557], ["Ga", 0.3342, 0.5015, 0.0551], ["Ga", 0.4998, 0.8335, 0.0552], ["Ga", 0.501, 0.3336, 0.0554], ["Ga", 0.6669, 0.6674, 0.0552], ["Ga", 0.8342, 0.0007, 0.0552], ["Ga", 0.6672, 0.1669, 0.055], ["Ga", 0.8334, 0.4994, 0.0553], ["Ga", 0.0003, 0.8337, 0.0558], ["Ga", 1.0, 0.3334, 0.0549], ["N", 0.0, 0.5, 0.0691], ["N", 0.1667, 0.8333, 0.0691], ["N", 0.0, 0.0, 0.0691], ["N", 0.1667, 0.3333, 0.0691], ["N", 0.3333, 0.6667, 0.0691], ["N", 0.3333, 0.1667, 0.0691], ["N", 0.5, 0.5, 0.0691], ["N", 0.6667, 0.8333, 0.0691], ["N", 0.5, 0.0, 0.0691], ["N", 0.6667, 0.3333, 0.0691], ["N", 0.8333, 0.6667, 0.0691], ["N", 0.8333, 0.1667, 0.0691], ["Ga", 0.0, 0.5, 0.1108], ["Ga", 0.1667, 0.8333, 0.1108], ["Ga", 0.0, 0.0, 0.1108], ["Ga", 0.1667, 0.3333, 0.1108], ["Ga", 0.3333, 0.6667, 0.1108], ["Ga", 0.3333, 0.1667, 0.1108], ["Ga", 0.5, 0.5, 0.1108], ["Ga", 0.6667, 0.8333, 0.1108], ["Ga", 0.5, 0.0, 0.1108], ["Ga", 0.6667, 0.3333, 0.1108], ["Ga", 0.8333, 0.6667, 0.1108], ["Ga", 0.8333, 0.1667, 0.1108], ["N", 0.1667, 0.6667, 0.1245], ["N", 0.3333, 1.0, 0.1245], ["N", 0.1667, 0.1667, 0.1245], ["N", 0.3333, 0.5, 0.1245], ["N", 0.5, 0.8333, 0.1245], ["N", 0.5, 0.3333, 0.1245], ["N", 0.6667, 0.6667, 0.1245], ["N", 0.8333, 1.0, 0.1245], ["N", 0.6667, 0.1667, 0.1245], ["N", 0.8333, 0.5, 0.1245], ["N", 0.0, 0.8333, 0.1245], ["N", 1.0, 0.3333, 0.1245], ["Ga", 0.1667, 0.6667, 0.1662], ["Ga", 0.3333, 1.0, 0.1662], ["Ga", 0.1667, 0.1667, 0.1662], ["Ga", 0.3333, 0.5, 0.1662], ["Ga", 0.5, 0.8333, 0.1662], ["Ga", 0.5, 0.3333, 0.1662], ["Ga", 0.6667, 0.6667, 0.1662], ["Ga", 0.8333, 1.0, 0.1662], ["Ga", 0.6667, 0.1667, 0.1662], ["Ga", 0.8333, 0.5, 0.1662], ["Ga", 0.0, 0.8333, 0.1662], ["Ga", 1.0, 0.3333, 0.1662], ["N", 0.0, 0.5, 0.1799], ["N", 0.1667, 0.8333, 0.1799], ["N", 0.0, 0.0, 0.1799], ["N", 0.1667, 0.3333, 0.1799], ["N", 0.3333, 0.6667, 0.1799], ["N", 0.3333, 0.1667, 0.1799], ["N", 0.5, 0.5, 0.1799], ["N", 0.6667, 0.8333, 0.1799], ["N", 0.5, 0.0, 0.1799], ["N", 0.6667, 0.3333, 0.1799], ["N", 0.8333, 0.6667, 0.1799], ["N", 0.8333, 0.1667, 0.1799], ["Ga", 0.0, 0.5, 0.2216], ["Ga", 0.1667, 0.8333, 0.2216], ["Ga", 0.0, 0.0, 0.2216], ["Ga", 0.1667, 0.3333, 0.2216], ["Ga", 0.3333, 0.6667, 0.2216], ["Ga", 0.3333, 0.1667, 0.2216], ["Ga", 0.5, 0.5, 0.2216], ["Ga", 0.6667, 0.8333, 0.2216], ["Ga", 0.5, 0.0, 0.2216], ["Ga", 0.6667, 0.3333, 0.2216], ["Ga", 0.8333, 0.6667, 0.2216], ["Ga", 0.8333, 0.1667, 0.2216], ["N", 0.1667, 0.6667, 0.2353], ["N", 0.3333, 1.0, 0.2353], ["N", 0.1667, 0.1667, 0.2353], ["N", 0.3333, 0.5, 0.2353], ["N", 0.5, 0.8333, 0.2353], ["N", 0.5, 0.3333, 0.2353], ["N", 0.6667, 0.6667, 0.2353], ["N", 0.8333, 1.0, 0.2353], ["N", 0.6667, 0.1667, 0.2353], ["N", 0.8333, 0.5, 0.2353], ["N", 0.0, 0.8333, 0.2353], ["N", 1.0, 0.3333, 0.2353], ["H", 0.3333, 1.0, 0.257], ["H", 0.1667, 0.1667, 0.257], ["H", 0.3333, 0.5, 0.257], ["H", 0.5, 0.8333, 0.257], ["H", 0.6667, 0.6667, 0.257], ["H", 0.6667, 0.1667, 0.257], ["H", 0.8333, 0.5, 0.257], ["H", 0.0, 0.8333, 0.257], ["H", 1.0, 0.3333, 0.257], ["O", 0.794, 0.4991, 0.6943], ["O", 0.4901, 0.5154, 0.7243], ["O", 0.5056, 0.4813, 0.961], ["O", 0.384, 0.0467, 0.6884], ["O", 0.8437, 0.6669, 0.9623], ["O", 0.2863, 0.3839, 0.8108], ["Mg", 0.6638, 0.0009, 0.6625], ["O", 0.0066, 0.9867, 0.9607], ["O", 0.0321, 0.345, 0.9185], ["O", 0.6709, 0.8749, 0.9622], ["Mg", 0.8614, 0.9535, 0.8218], ["O", 0.0312, 0.7168, 0.9162], ["Ta", 0.5797, 0.9623, 0.7707], ["O", 0.0165, 0.1114, 0.7992], ["O", 0.6877, 0.3063, 0.8501], ["Ta", 0.2004, 0.9786, 0.6698], ["Mg", 0.4712, 0.692, 0.6636], ["O", 0.5316, 0.0417, 0.6398], ["Mg", 0.8386, 0.3355, 0.9358], ["Ta", 0.1842, 0.4451, 0.8963], ["Ta", 0.1488, 0.67, 0.9393], ["O", 0.3416, 0.1382, 0.6421], ["O", 0.2573, 0.1379, 0.8553], ["O", 0.6952, 0.2114, 0.6851], ["O", 0.7024, 0.8296, 0.85], ["O", 0.8396, 0.147, 0.6378], ["O", 0.1499, 0.3085, 0.8672], ["O", 0.7424, 0.5534, 0.8238], ["O", 0.845, 0.4365, 0.7957], ["Ta", 0.5922, 0.637, 0.7566], ["O", 0.0523, 0.6776, 0.8007], ["O", 0.361, 0.0077, 0.9137], ["O", 0.6102, 0.6236, 0.6692], ["O", 0.0069, 0.5124, 0.9588], ["O", 0.6133, 0.8139, 0.7522], ["O", 0.3011, 0.6918, 0.9614], ["Ta", 0.6885, 0.0023, 0.9343], ["Ta", 0.6633, 0.2974, 0.8105], ["Ta", 0.7587, 0.4909, 0.8695], ["O", 0.1259, 0.099, 0.6794], ["O", 0.8648, 0.0478, 0.9145], ["O", 0.168, 0.9171, 0.7207], ["Mg", 0.9977, 0.6686, 0.6588], ["O", 0.5303, 0.0206, 0.9601], ["Ta", 0.1199, 0.1217, 0.878], ["O", 0.138, 0.8204, 0.9616], ["O", 0.7589, 0.9879, 0.7918], ["O", 0.8257, 0.991, 0.6825], ["Ta", 0.1037, 0.3079, 0.7977], ["Ta", 0.8629, 0.641, 0.7895], ["O", 0.2953, 0.5319, 0.686], ["Mg", 0.0759, 0.5861, 0.7548], ["O", 0.5732, 0.6468, 0.8003], ["Ta", 0.1472, 0.4797, 0.6602], ["O", 0.479, 0.8437, 0.6893], ["O", 0.3081, 0.6228, 0.6367], ["Mg", 0.6854, 0.5047, 0.9405], ["O", 0.9959, 0.2986, 0.6836], ["Mg", 0.804, 0.8066, 0.6566], ["O", 0.4388, 0.5954, 0.8439], ["O", 0.0392, 0.2651, 0.7584], ["Ta", 0.538, 0.1992, 0.6635], ["Ta", 0.6271, 0.6361, 0.8401], ["O", 0.9857, 0.3312, 0.8232], ["Ta", 0.4942, 0.1435, 0.9329], ["Ta", 0.9743, 0.8248, 0.7237], ["Ta", 0.3542, 0.3326, 0.9393], ["O", 0.4896, 0.3106, 0.9175], ["Ta", 0.8748, 0.3792, 0.6998], ["O", 0.0121, 0.9376, 0.9007], ["O", 0.6665, 0.1573, 0.9171], ["O", 0.945, 0.538, 0.8561], ["O", 0.1359, 0.3211, 0.6384], ["O", 0.364, 0.1769, 0.9616], ["O", 0.2479, 0.6845, 0.7305], ["O", 0.6103, 0.1195, 0.7947], ["O", 0.9395, 0.0239, 0.8598], ["O", 0.919, 0.4085, 0.7366], ["O", 0.8447, 0.6716, 0.6369], ["Mg", 0.0201, 0.1696, 0.9412], ["O", 0.9626, 0.9884, 0.6353], ["O", 0.2247, 0.6064, 0.836], ["O", 0.1993, 0.6203, 0.9032], ["O", 0.5184, 0.3345, 0.6868], ["O", 0.3429, 0.4724, 0.9149], ["O", 0.4454, 0.8032, 0.7957], ["O", 0.4537, 0.9582, 0.7438], ["O", 0.7848, 0.7579, 0.9209], ["O", 0.3897, 0.5622, 0.7657], ["O", 0.1411, 0.8722, 0.6355], ["O", 0.8707, 0.8032, 0.7998], ["Ta", 0.6316, 0.5248, 0.6975], ["O", 0.1591, 0.5134, 0.7866], ["Ta", 0.3675, 0.614, 0.8061], ["O", 0.9466, 0.9653, 0.7405], ["Ta", 0.9756, 0.1257, 0.663], ["O", 0.6317, 0.8721, 0.903], ["O", 0.5599, 0.4576, 0.8612], ["O", 0.8447, 0.1685, 0.9594], ["O", 0.1972, 0.3094, 0.9636], ["O", 0.7759, 0.4583, 0.9071], ["Ta", 0.0422, 0.5313, 0.8236], ["Mg", 0.3904, 0.3152, 0.8368], ["Mg", 0.3191, 0.5487, 0.7266], ["O", 0.6392, 0.3309, 0.6356], ["O", 0.6828, 0.3389, 0.96], ["O", 0.5059, 0.3045, 0.8064], ["O", 0.9704, 0.8141, 0.6832], ["O", 0.7463, 0.0876, 0.7448], ["O", 0.204, 0.7989, 0.6792], ["Ta", 0.7996, 0.876, 0.8889], ["O", 0.6948, 0.5452, 0.7677], ["O", 0.7819, 0.6814, 0.8709], ["O", 0.9659, 0.6897, 0.7504], ["O", 0.6414, 0.8324, 0.639], ["Ta", 0.3395, 0.8543, 0.7093], ["Ta", 0.8916, 0.0745, 0.7613], ["Ta", 0.9693, 0.8233, 0.9368], ["O", 0.0413, 0.5381, 0.686], ["O", 0.1879, 0.1967, 0.9155], ["O", 0.7482, 0.6939, 0.7233], ["O", 0.0272, 0.5227, 0.6351]]}, "definitions": "The barrier for holes is the channel's valence edge less the insulator's, and that for electrons is the insulator's conduction edge less the channel's. By our own rule, the glass's valence edge passes over one filled level for every 20 anions, which in oxides usually puts it 0.2 to 0.7 eV under the highest, and with nitrogen can put it further. Its conduction edge passes over up to as many empty levels that are spread over fewer than ten atoms.", "run_times": ["r²SCAN and HSE06 on the channel's crystal (4 atoms): 11 s on 16 vCPUs (Intel Xeon).", "melt, quench and vibrations of the glass with PET-MAD, 6 runs (104 atoms): 2,149 to 2,491 s each on 4 vCPUs (AMD EPYC).", "r²SCAN relaxation of the glass in the DFT code, 6 runs (104 atoms): 191 to 600 s each on 16 vCPUs (AMD EPYC, Intel Xeon).", "levels of the glass in the DFT code, once with HSE06 and twice with dielectric-dependent PBE0, 6 runs (104 atoms): 211 to 455 s each on 16 vCPUs (AMD EPYC, Intel Xeon).", "melt and quench of the insulator on the channel with PET-MAD, 10 runs (290 atoms): 574 to 5,122 s each on 16 vCPUs (AMD EPYC, Intel Xeon).", "r²SCAN relaxation of the stack in the DFT code, 10 runs (380 atoms): 436 to 2,173 s each on 16 vCPUs (AMD EPYC, Intel Xeon)."]}